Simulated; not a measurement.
{"material": "amorphous SiO₂/largely crystalline HfO₂ with an oxide layer of 50% Mg and 50% W", "family": "dipole layers between amorphous silica and largely crystalline hafnia", "design": {"dopant": "Mg", "codopant": "W", "share": 50}, "added_cations_1e14_per_cm2": {"Mg": 3.63, "W": 3.63}, "method": "Learned potentials made this structure. NEP89 quenched the two films, and PET-MAD relaxed them, and then, with every mass set to 25 u, melted the middle of the stack at 5000 K, held it at 3200 K for 4.5 ps, cooled it to 1400 K in 9 ps and then to 100 K, and relaxed it. r²SCAN at 500 eV (PAW, Γ point, dipole correction) then relaxed it for up to 12 steps, towards 0.12 eV/Å. Atoms tagged 0 stayed where the potentials put them, and those tagged 2 moved as one body. The undoped stacks' and crystalline oxides' values were calculated beforehand in the DFT code, with the same PAW files. A threshold shift is the vacuum step of a blank, which is the same stack with a layer of HfO₂, less this stack's.", "check_against_measurements": "This method missed its check: for six elements, differences between mean shifts were 0.32 V off, where 0.25 was allowed and predicting no change gives 0.44. That supports a large change's direction, and not its size. The other quantities are unchecked. No measured shift was compared for W.", "limits": "There is no silicon channel, gate metal or fixed charge, and the layer was put at the interface by hand. The potentials have no explicit long-range electrostatics. PET-MAD's energies favour large dipoles more than r²SCAN's do, so it probably exaggerates differences between layers. The slab's free faces can set its gap. The melt's height is fixed by an assumed volume for each oxide, which the added thickness mostly repeats.", "note": "This is one small glass. Its step scatters from glass to glass by 0.6 to 1.2 V, depending on the layer, so only the mean of many is a prediction. A state's shares are as the DFT code divides it among the atoms, and another division would give other shares.", "zero_of_the_shifts": "The blank only adds HfO₂ to HfO₂, which should shift nothing, yet its vacuum step lies 0.26 ± 0.05 V from that of the stack with no layer, for an unknown cause. So the zero of these shifts is unsure by about that much, and those from the blank were mostly more negative than the measured ones. This layer's mean shift is negative from the blank and positive from the stack with no layer, so the calculation doesn't show which way it moves a threshold.", "threshold_shift_of_all_cells_V": {"mean": -0.218, "standard_error": 0.084, "cells": 128, "mean_from_the_stack_with_no_layer": 0.047}, "r2SCAN": {"vacuum_step_hafnia_less_silica_eV": -2.253, "slab_gap_eV": 3.014, "highest_filled_state_shares": {"O": 0.94, "Si": 0.0, "Hf": 0.04, "W": 0.0, "Mg": 0.02}, "lowest_empty_state_shares": {"O": 0.37, "Si": 0.0, "Hf": 0.05, "W": 0.57, "Mg": 0.01}, "threshold_shift_V": 0.25, "largest_force_left_eV_per_angstrom": 0.079, "dopants": {"Mg": {"effective_coordination_number": 4.4, "oxygen_bond_angstrom": 2.033, "share_of_its_oxygens_on_Si": 0.15, "share_of_its_oxygens_on_Hf": 0.62}, "W": {"effective_coordination_number": 5.02, "oxygen_bond_angstrom": 1.857, "share_of_its_oxygens_on_Si": 0.24, "share_of_its_oxygens_on_Hf": 0.62}}, "Si_O_Si_bridges": 44, "oxygens_on_one_Si": 9, "O_O_bonds": 0}, "structure_from_the_learned_potentials": {"cell_angstrom": [10.5, 10.5, 30.0], "elements": "O O Si O Si Si Si O O O O Si O O O O O O O Si O Si O Si O Si Si O O Si O Si O O O O O Si O O Si O Si Si O O Si O O O O Si Si O O O Si O Si O O O O O O O O Si O Si Si O Hf O O Hf O Hf O O Hf O Hf O O O O O Hf Hf O O Hf O O O O Hf O O Hf O O O O O O O Hf Hf O O O O Hf O Hf O Hf Hf O O Hf Hf Hf O O Hf O O Hf O Hf O O O O Hf O Hf O O O O O O O W O W O O W O Mg O O O Mg W O O O O O Mg O Mg", "tags": "011100011011011010010101011011011011110001000101111110110001100010011101221111111222212112211211212112111122122121222221122211212222211122112121111111111111111111111111", "positions_angstrom": [[1.367, 3.552, 9.186], [1.086, 3.703, 11.685], [6.851, 4.954, 9.745], [5.183, 4.758, 12.704], [2.68, 0.043, 7.391], [1.785, 3.06, 7.69], [7.221, 2.867, 6.075], [4.671, 9.867, 13.544], [9.061, 9.798, 11.155], [1.906, 1.447, 7.623], [6.447, 9.388, 11.553], [4.854, 9.216, 11.938], [5.672, 4.278, 8.778], [2.049, 6.435, 15.556], [5.272, 7.601, 12.872], [3.459, 10.0, 8.737], [10.056, 7.071, 16.763], [0.466, 3.497, 6.765], [2.461, 7.602, 8.717], [4.614, 0.139, 19.962], [6.526, 1.433, 5.674], [0.366, 7.296, 12.581], [8.234, 2.994, 7.427], [7.543, 10.179, 10.688], [9.153, 5.465, 6.697], [5.956, 6.17, 12.4], [8.404, 2.551, 11.166], [6.089, 9.77, 6.908], [7.453, 1.267, 10.949], [3.972, 0.806, 14.085], [8.081, 5.749, 9.015], [10.342, 8.867, 10.902], [9.802, 2.33, 10.357], [5.876, 3.805, 6.288], [3.632, 0.559, 15.625], [9.856, 7.294, 11.279], [6.246, 6.054, 10.802], [0.87, 2.702, 10.463], [10.291, 7.312, 8.01], [7.688, 7.738, 7.485], [4.943, 3.433, 7.598], [1.023, 8.738, 12.073], [8.811, 6.591, 7.818], [9.366, 3.856, 6.545], [3.839, 0.305, 6.243], [3.922, 8.317, 10.874], [5.399, 0.698, 6.64], [1.786, 1.364, 10.654], [0.474, 3.531, 14.156], [7.28, 6.095, 13.389], [10.282, 7.693, 14.07], [1.407, 4.332, 13.108], [9.414, 3.078, 14.194], [5.242, 8.067, 8.698], [7.557, 3.801, 10.63], [3.81, 2.788, 11.518], [3.756, 8.474, 9.269], [8.5, 3.417, 5.155], [6.584, 8.789, 8.075], [4.819, 2.211, 13.827], [1.141, 5.926, 12.867], [1.533, 9.385, 7.094], [3.312, 3.668, 7.388], [7.314, 9.8, 9.124], [7.703, 5.231, 17.109], [0.505, 9.265, 9.487], [5.182, 1.82, 7.83], [3.138, 1.281, 11.557], [8.784, 2.77, 12.737], [4.245, 3.476, 12.934], [1.046, 8.33, 8.273], [4.261, 0.187, 11.252], [8.369, 9.645, 23.31], [4.871, 0.581, 24.838], [8.287, 4.113, 21.122], [10.054, 7.868, 20.736], [10.049, 6.412, 19.187], [4.73, 5.339, 19.554], [8.387, 9.334, 21.098], [4.772, 6.935, 20.876], [9.936, 2.601, 20.657], [10.117, 5.513, 23.029], [1.365, 4.394, 23.314], [3.119, 0.257, 23.026], [3.118, 5.505, 23.02], [7.127, 7.428, 15.705], [10.119, 0.262, 23.018], [6.423, 3.842, 19.04], [3.409, 9.725, 17.09], [6.619, 6.981, 24.411], [1.367, 0.579, 24.839], [4.875, 4.06, 21.237], [8.428, 10.367, 19.073], [1.365, 3.022, 24.789], [6.906, 2.503, 15.952], [2.499, 9.004, 18.988], [4.864, 3.023, 24.792], [5.805, 3.756, 17.0], [3.117, 2.979, 22.832], [7.036, 8.866, 18.894], [6.654, 2.816, 20.754], [8.366, 5.833, 24.845], [4.97, 9.433, 20.998], [1.251, 6.79, 21.036], [1.344, 9.387, 21.191], [3.076, 0.575, 20.265], [10.118, 8.236, 22.832], [6.618, 8.234, 22.828], [6.679, 7.94, 20.66], [10.119, 6.983, 24.417], [4.868, 5.832, 24.834], [8.336, 6.747, 20.919], [10.119, 2.986, 22.831], [6.549, 6.407, 19.243], [3.119, 6.978, 24.407], [3.118, 8.231, 22.823], [10.12, 1.73, 24.412], [6.62, 0.262, 23.021], [6.619, 1.728, 24.416], [3.068, 2.574, 20.835], [8.169, 1.514, 20.574], [8.37, 0.58, 24.838], [1.368, 9.645, 23.31], [3.119, 1.728, 24.417], [1.165, 5.17, 19.327], [1.603, 4.437, 17.572], [8.368, 8.275, 24.784], [2.905, 7.824, 20.658], [4.868, 8.273, 24.782], [8.37, 3.021, 24.786], [4.868, 4.39, 23.314], [6.619, 5.509, 23.022], [8.369, 4.397, 23.316], [10.178, 1.112, 19.176], [9.236, 1.771, 15.15], [7.288, 1.182, 18.01], [1.371, 8.273, 24.783], [4.87, 9.644, 23.31], [5.163, 1.512, 20.637], [8.346, 5.334, 19.316], [1.37, 5.832, 24.84], [6.872, 10.298, 15.301], [6.613, 2.983, 22.835], [8.776, 4.449, 14.794], [1.97, 0.826, 18.026], [1.404, 3.996, 21.055], [4.0, 3.317, 16.514], [0.746, 7.615, 15.672], [10.336, 9.234, 19.222], [1.236, 0.056, 19.549], [5.888, 4.907, 15.237], [9.01, 10.246, 17.054], [7.869, 0.918, 16.208], [4.782, 10.46, 18.407], [3.15, 5.16, 16.556], [3.434, 3.512, 19.192], [2.91, 4.116, 13.643], [4.679, 8.407, 16.451], [6.106, 7.462, 17.498], [7.459, 5.686, 15.26], [2.67, 1.006, 13.115], [1.554, 9.096, 16.265], [9.889, 3.888, 19.172], [4.861, 5.618, 17.526], [2.931, 6.257, 19.277], [5.752, 8.653, 14.757], [1.184, 1.523, 20.894], [2.507, 2.686, 17.52]]}, "structure_after_r2SCAN": {"cell_angstrom": [10.5, 10.5, 30.0], "elements": "O O Si O Si Si Si O O O O Si O O O O O O O Si O Si O Si O Si Si O O Si O Si O O O O O Si O O Si O Si Si O O Si O O O O Si Si O O O Si O Si O O O O O O O O Si O Si Si O Hf O O Hf O Hf O O Hf O Hf O O O O O Hf Hf O O Hf O O O O Hf O O Hf O O O O O O O Hf Hf O O O O Hf O Hf O Hf Hf O O Hf Hf Hf O O Hf O O Hf O Hf O O O O Hf O Hf O O O O O O O W O W O O W O Mg O O O Mg W O O O O O Mg O Mg", "tags": "011100011011011010010101011011011011110001000101111110110001100010011101221111111222212112211211212112111122122121222221122211212222211122112121111111111111111111111111", "positions_angstrom": [[1.367, 3.552, 9.186], [0.99, 3.607, 11.706], [6.839, 4.966, 9.74], [5.022, 4.757, 12.653], [2.68, 0.043, 7.391], [1.785, 3.06, 7.69], [7.221, 2.867, 6.075], [4.485, 9.847, 13.514], [9.017, 9.784, 11.157], [1.906, 1.447, 7.623], [6.387, 9.406, 11.561], [4.787, 9.247, 11.92], [5.672, 4.278, 8.778], [1.644, 6.35, 15.524], [5.194, 7.591, 12.857], [3.459, 10.0, 8.737], [9.599, 6.982, 16.616], [0.466, 3.497, 6.765], [2.461, 7.602, 8.717], [4.077, 0.037, 19.919], [6.526, 1.433, 5.674], [0.23, 7.232, 12.487], [8.234, 2.994, 7.427], [7.499, 10.179, 10.693], [9.153, 5.465, 6.697], [5.838, 6.152, 12.379], [8.356, 2.553, 11.155], [6.089, 9.77, 6.908], [7.411, 1.264, 10.963], [3.766, 0.776, 14.051], [8.081, 5.749, 9.015], [10.292, 8.861, 10.871], [9.738, 2.323, 10.322], [5.876, 3.805, 6.288], [3.319, 0.48, 15.562], [9.798, 7.269, 11.138], [6.21, 6.052, 10.8], [0.81, 2.676, 10.426], [10.291, 7.312, 8.01], [7.688, 7.738, 7.485], [4.943, 3.433, 7.598], [0.918, 8.687, 12.088], [8.811, 6.591, 7.818], [9.366, 3.856, 6.545], [3.839, 0.305, 6.243], [3.872, 8.332, 10.872], [5.399, 0.698, 6.64], [1.724, 1.335, 10.567], [0.304, 3.576, 14.185], [7.127, 6.004, 13.413], [9.988, 7.571, 13.921], [1.264, 4.301, 13.101], [9.25, 3.085, 14.222], [5.242, 8.067, 8.698], [7.527, 3.812, 10.626], [3.696, 2.79, 11.504], [3.756, 8.474, 9.269], [8.5, 3.417, 5.155], [6.584, 8.789, 8.075], [4.623, 2.186, 13.839], [1.033, 5.886, 12.785], [1.533, 9.385, 7.094], [3.312, 3.668, 7.388], [7.314, 9.8, 9.124], [7.315, 5.135, 17.146], [0.505, 9.265, 9.487], [5.182, 1.82, 7.83], [3.05, 1.272, 11.501], [8.703, 2.799, 12.73], [4.1, 3.468, 12.928], [1.046, 8.33, 8.273], [4.215, 0.218, 11.229], [7.811, 9.515, 23.236], [4.313, 0.45, 24.764], [7.74, 3.986, 21.06], [9.535, 7.754, 20.653], [9.531, 6.314, 19.086], [4.199, 5.225, 19.468], [7.852, 9.221, 21.032], [4.233, 6.819, 20.795], [9.396, 2.486, 20.591], [9.558, 5.383, 22.955], [0.806, 4.264, 23.24], [2.561, 0.127, 22.952], [2.559, 5.374, 22.946], [6.756, 7.328, 15.721], [9.561, 0.132, 22.944], [5.871, 3.705, 18.964], [2.988, 9.64, 16.998], [6.06, 6.85, 24.337], [0.808, 0.449, 24.765], [4.319, 3.952, 21.159], [7.907, 10.267, 18.977], [0.806, 2.891, 24.714], [6.619, 2.473, 15.871], [2.014, 8.896, 18.908], [4.305, 2.892, 24.718], [5.394, 3.642, 16.914], [2.558, 2.848, 22.758], [6.531, 8.744, 18.826], [6.114, 2.705, 20.684], [7.808, 5.703, 24.771], [4.425, 9.316, 20.935], [0.719, 6.659, 20.944], [0.808, 9.254, 21.114], [2.537, 0.458, 20.209], [9.559, 8.106, 22.758], [6.059, 8.104, 22.754], [6.159, 7.82, 20.59], [9.56, 6.853, 24.343], [4.31, 5.701, 24.76], [7.82, 6.639, 20.854], [9.561, 2.856, 22.757], [6.024, 6.279, 19.205], [2.561, 6.848, 24.333], [2.56, 8.1, 22.749], [9.561, 1.599, 24.338], [6.061, 0.131, 22.947], [6.061, 1.597, 24.342], [2.526, 2.464, 20.768], [7.614, 1.403, 20.471], [7.811, 0.449, 24.764], [0.81, 9.514, 23.236], [2.56, 1.597, 24.342], [0.644, 5.042, 19.221], [1.11, 4.325, 17.466], [7.809, 8.144, 24.71], [2.371, 7.704, 20.568], [4.309, 8.142, 24.708], [7.812, 2.891, 24.712], [4.309, 4.259, 23.239], [6.061, 5.379, 22.948], [7.81, 4.266, 23.242], [9.659, 1.018, 19.114], [9.016, 1.756, 15.143], [6.842, 1.077, 17.875], [0.812, 8.143, 24.709], [4.311, 9.513, 23.236], [4.612, 1.402, 20.616], [7.844, 5.228, 19.243], [0.812, 5.702, 24.766], [6.621, 10.274, 15.144], [6.055, 2.852, 22.761], [8.559, 4.4, 14.891], [1.457, 0.718, 17.951], [0.852, 3.874, 20.981], [3.588, 3.18, 16.471], [0.341, 7.527, 15.577], [9.833, 9.13, 19.143], [0.717, -0.042, 19.465], [5.61, 4.821, 15.178], [8.62, 10.18, 17.006], [7.572, 0.887, 16.101], [4.292, 10.391, 18.368], [2.704, 5.018, 16.462], [2.86, 3.406, 19.128], [2.767, 4.105, 13.654], [4.278, 8.344, 16.383], [5.633, 7.33, 17.444], [7.181, 5.606, 15.274], [2.509, 0.987, 13.034], [1.143, 9.018, 16.161], [9.37, 3.776, 19.114], [4.402, 5.498, 17.434], [2.406, 6.148, 19.177], [5.484, 8.596, 14.741], [0.645, 1.394, 20.844], [2.038, 2.575, 17.431]]}, "run_times": ["melt and quench of 2 cells with the learned potential PET-MAD, 64 runs (168 atoms): 2,163 to 6,279 s each on 4 vCPUs (AMD EPYC, Intel Xeon).", "r²SCAN relaxation, 128 runs (168 atoms): 108 to 1,215 s each on 16 vCPUs (AMD EPYC, Intel Xeon).", "HSE06 single point, 4 runs (168 atoms): 489 to 774 s each on 16 vCPUs (AMD EPYC)."]}